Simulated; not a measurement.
{"formula": "La2In3Ge3", "space_group": "Pmmm", "property": "relaxed structure and formation energy", "method": {"name": "r²SCAN", "program": "dft", "known_error": "On alloys and other crystals with few anions or none in our tests, it missed measured formation enthalpies by 0.05 eV per atom and volumes by 1.5% on average. Its competing phases and elements may have used any of our builds. Put on one zero, their energies agreed within 0.13 meV per atom in nine of ten, but about one magnetic run in fifty ended in another state."}, "notes": ["A learned potential took the relaxation's first steps, and DFT finished it. No distortion of lower symmetry was looked for, except any that an order of spins or orbitals brings, so the crystal may be unstable against one.", "The hull is built from a list of measured and predicted phases of these elements, in the same method. Most of those were relaxed by a learned potential and then loosely by DFT, which in a few left the potential's cell as it was.", "The states at the Fermi level are averaged over about 0.1 eV.", "A label such as In1 counts that element's sites, in the structure's order.", "The formation energy is relative to double hcp La, tetragonal In and diamond Ge.", "Our list of phases has no other structure of this formula, so none was compared."], "values": {"formation_energy_eV_per_atom": -0.505, "energy_above_hull_meV_per_atom": 81, "cohesive_energy_eV_per_atom": 3.84, "band_gap_eV": 0.0, "states_at_fermi_level_per_eV_per_atom": 0.51, "unenhanced_sommerfeld_coefficient_mJ_per_K2_per_mol_of_atoms": 1.19, "density_g_per_cm3": 7.14, "volume_Å3_per_atom": 24.44, "magnetic_order": "none", "dimensions_of_bonding": 3, "is_polar": false, "nearest_neighbours_Å": {"In–Ge": 3.12, "La–Ge": 3.12, "In–In": 3.25}, "neighbours": {"La": "6 Ge (2 at 3.12, 2 at 3.20 and 2 at 3.25 Å) and 6 In (2 at 3.33 and 4 at 3.34 Å) [cuboctahedron]", "In1": "4 In at 3.25 Å, 4 La at 3.33 Å and 4 Ge at 3.34 Å [cuboctahedron]", "In2": "6 Ge (2 at 3.12, 2 at 3.20 and 2 at 3.33 Å), 2 In at 3.25 Å and 4 La at 3.34 Å", "Ge1": "4 La at 3.25 Å and 8 In (4 at 3.33 and 4 at 3.34 Å) [cuboctahedron]", "Ge2": "4 La at 3.12 Å and 4 In at 3.20 Å", "Ge3": "4 In at 3.12 Å and 4 La at 3.20 Å"}, "shortest_distances_of_other_pairs_Å": {"Ge–Ge": 3.34}, "lowest_mixture_of_other_formulas": [{"formula": "LaIn3", "space_group": "P6_3/mmc", "share_of_atoms": 0.5, "formation_energy_eV_per_atom": -0.598, "structure_is_by_analogy": true}, {"formula": "La6Ge11", "space_group": "P2_1/c", "share_of_atoms": 0.354, "formation_energy_eV_per_atom": -0.808, "structure_is_from": "the Materials Project"}, {"formula": "Ge", "share_of_atoms": 0.146}], "energy_above_that_mixture_meV_per_atom": 81}, "structure": {"cell": {"a": 4.614, "b": 4.819, "c": 8.792}, "sites": [["La", "2q", 0, 0, 0.2606], ["In", "1e", 0, 0.5, 0], ["In", "2t", 0.5, 0.5, 0.261], ["Ge", "1b", 0.5, 0, 0], ["Ge", "1d", 0.5, 0, 0.5], ["Ge", "1g", 0, 0.5, 0.5]], "relaxed_in": "r²SCAN", "before_relaxation": {"source": "a guess, made by putting other elements into another crystal's structure, and relaxing or resizing it with learned potentials", "space_group": "Pmmm", "cell": {"a": 4.579, "b": 4.781, "c": 8.757}, "sites": [["La", "2q", 0, 0, 0.2577], ["In", "1e", 0, 0.5, 0], ["In", "2t", 0.5, 0.5, 0.26], ["Ge", "1b", 0.5, 0, 0], ["Ge", "1d", 0.5, 0, 0.5], ["Ge", "1g", 0, 0.5, 0.5]]}}, "notes_on_the_results": {"notes": ["The relaxed crystal is itself among the listed phases, one built by analogy with a form of La₂In₃Sn₃.", "No lower state came from starting with parallel or opposed spins."]}, "run_times": {"relaxation_and_ground_state": ["The learned potential PET-MAD, first guess at the structure, which DFT may not use (8 atoms): 12 s on 4 vCPUs (AMD EPYC).", "r²SCAN single point, 9 runs (8 atoms): from 12 s (180 k-points, light settings) to 28 s (180 k-points, spin-polarised, light settings) on 4 vCPUs (AMD EPYC), summing to 2.9 min.", "r²SCAN single point, 2 runs (16 atoms, 96 k-points, spin-polarised, light settings): 12 s each on 16 vCPUs (AMD EPYC).", "r²SCAN relaxation, 2 runs (8 atoms): 8 s (450 k-points, 4 steps) and 11 s (192 k-points, 5 steps) on 16 vCPUs (AMD EPYC).", "r²SCAN single point with band energies (8 atoms, 216 k-points, bands at 212 k-points): 12 s on 16 vCPUs (AMD EPYC).", "Together these used 27 vCPU-minutes."]}}